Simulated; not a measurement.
{"formula": "Cs4AcPa3O12", "space_group": "Im-3m", "property": "magnetic ground state among collinear orders", "method": {"name": "r²SCAN", "program": "dft", "known_error": "On oxides and halides that come out as metals without a U in our tests, it told rightly whether a magnet has a net moment or is an antiferromagnet in 25 of 44, and gave moments to 32 of 38 that have no magnetic order."}, "notes": ["The moments are spins alone, and a site's is that within a sphere whose radius is about 0.4 of its atom's shortest bond.", "A label such as O1 counts that element's sites, in the structure's order.", "The values with spin–orbit coupling rest on a further run, with no atom moved and the spins started along c. All the others leave it out.", "Few compounds of Pa have been made, so a missing competing phase is likelier than usual.", "Without a U, r²SCAN can turn an insulating oxide or halide with moments into a metal.", "r²SCAN can give a metal moments that are too large, or that the real one lacks, and can choose the wrong order."], "caution": "Some of these results are doubtful; see the notes after them.", "structure": {"cell": {"a": 9.04}, "sites": [["Cs", "8c", 0.25, 0.25, 0.25], ["Ac", "2a", 0, 0, 0], ["Pa", "6b", 0, 0.5, 0.5], ["O", "12d", 0.25, 0, 0.5], ["O", "12e", 0.273, 0, 0]], "relaxed_in": "r²SCAN", "starting_structure": "a calculated one from the Alexandria database"}, "values": {"magnetic_order": "ferromagnetic", "kind_of_order_is_decided_in_this_method": false, "net_moment_μB_per_formula_unit": 1.43, "magnetisation_T": 0.045, "site_moments_μB": {"Ac": 0.03, "O1": 0.1, "O2": 0.11}, "spin_polarisation_at_fermi_level_percent": -39, "with_spin_orbit": {"net_spin_moment_μB_per_formula_unit": 0.15}, "without_it_on_the_same_k_points": {"net_spin_moment_μB_per_formula_unit": 1.64}, "list_of_orders": [{"order": "parallel spins", "energy_meV_per_magnetic_atom": -1.1}, {"order": "no moments", "energy_meV_per_magnetic_atom": 0}]}, "ground_state": {"method": "r²SCAN", "program": "dft", "energy_above_hull_meV_per_atom": 66}, "notes_on_the_results": {"notes": ["By their coarse meshes of k-points, the list's energies can be several meV off.", "The polarisation is averaged over about 0.1 eV, and is negative since it favours the minority spin.", "The magnetic order is undecided, since the lowest states are too close to rank with confidence. One of them has no moments, and the values are for another.", "This is the lowest state found from eight collinear starts. The list's distances and energies, per O, are from rougher runs with fewer k-points, on the structure relaxed from parallel spins. With the full k-points, and relaxed only where that promised a gain, the best other state lies 1.2 meV per O higher.", "The ground state's Fermi level lies about 0.4 eV below a gap of about 3.3 eV, with 2 holes between them for every 20 atoms. It isn't a half-metal: the majority spin has a gap of 3.60 eV, but the Fermi level lies 0.16 eV below it.", "Its states at the Fermi level have no value with spin–orbit coupling, since the ground state and the further runs with it and without it don't all have the same net moment, which may or may not be the coupling's doing."]}}